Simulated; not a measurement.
{"material": "RuO₂ on c-BN(001)", "family": "contacts to nitride semiconductors", "design": {"semiconductor": "c-BN", "face": "(001)", "contact": "RuO2"}, "name": "RuO₂ on c-BN(001)", "semiconductor": "c-BN", "semiconductor_face": "(001)", "contact": "RuO2", "contact_structure": "rutile type", "contact_space_group": "P4_2/mnm", "spin": "none, so any magnetic order is left out", "terminating_element": null, "segregated_element": null, "method": "Periodic cells of alternating semiconductor and contact, each with two interfaces and its own orientation of the contact, which takes the strain. The learned potential PET-MAD chose each cell's endings and arrangement. Our DFT code then relaxed all but the semiconductor's middle in r²SCAN (PAW, 480 eV). A barrier joins r²SCAN's Fermi level to the bulk's HSE06 band edges through the electrostatic potential in that middle, with spin–orbit coupling in the valence edge. It and the interface energy are means of the cell's two interfaces. The interface energy is against the bulk semiconductor and the strained contact, whose strain energy is the learned potential's, at the chemical potentials given, which are in the middle of any range that is left free, and against the pure element for any added atoms. That with no reservoir has each cell at the potentials that favour it least, of those that the two crystals allow. A relaxation has settled once its forces are under 0.12 eV/Å and the next step promises under 0.03 eV, or once they are under 0.35 eV/Å and two steps have gained under 0.03 eV.", "check_against_measurements": {"summary": "This method failed its comparison with measurements on such contacts. Against published electron barriers of 13 contacts on GaN and AlN, it was 1.16 eV off (root mean square), though studies of n-type and p-type layers differ by more than that among themselves. Within one study, the difference between two contacts was 1.00 eV off, which is worse than the 0.42 eV of predicting none. AlGaN₂, BN, most compounds and interface energies are unchecked. That comparison came before the search was made to favour stoichiometric faces, and a rerun of most of its cases was still worse than predicting none. The calculated gaps of GaN and AlN are 3.15 and 5.61 eV, against a measured 3.43 (Liu et al., MRS Proceedings) and 6.02 (Physical Review B 82, 075208, 2010). So these values are this method's, and aren't known to be a real contact's.", "properties": {}}, "notes": ["every interface is clean and at 0 K; the search lets the outer 3 to 4 Å of each crystal mix, which for a reactive metal can take up most or all of the contact, as that may be only 11 Å thick", "the search is short and can miss the lowest arrangement, and the barriers have no image lowering or band bending", "the k-mesh is shifted to leave out the zone's centre, so states at a band's very edge aren't sampled; a negative barrier means that the Fermi level lies in the band, and its size is rough", "VASP supplied the band edges' small steps from the k-mesh to the true extrema, and the spin–orbit shift", "in choosing the cells, any more or less N than a stoichiometric face has was priced at whichever end of the semiconductor's range of chemical potentials favours it least"], "caution": "Some of these results are doubtful; see the notes after them.", "electron_barrier_eV": 3.87, "hole_barrier_eV": 1.91, "hse06_band_gap_eV": 5.78, "interface_energy_J_per_m2": -1.36, "interface_energy_with_no_reservoir_J_per_m2": 1.35, "values_are": "means over the cells", "cells_without_a_result": 0, "barrier_standard_error_eV": 0.99, "barrier_standard_error_is": "from the difference between a cell's two interfaces", "chemical_potentials_against_the_elements_eV": {"B": -1.32, "N": -1.32, "Ru": -1.77, "O": -0.89}, "cells": [{"contact_face": "(100)", "contact_strains_percent": [0.2, -6.4], "area_angstrom2": 39.2, "formula": "B66N60O36Ru15", "electron_barrier_eV": 3.87, "hole_barrier_eV": 1.91, "interface_energy_J_per_m2": -1.36, "rough_electron_barriers_at_the_semiconductors_upper_and_lower_faces_from_the_field_in_its_middle_eV": [4.87, 2.88], "k_mesh": [6, 4, 1], "largest_force_eV_per_angstrom": 0.128, "relaxation_settled": true, "thickest_mixed_layer_angstrom": 0.0, "contact_atoms": 51, "contact_atoms_over_3.6_angstrom_from_the_semiconductors": 28, "structure_from_the_learned_potential": {"lattice_angstrom": [[5.11, 0.0, 0.0], [0.0, 7.665, 0.0], [-1.245, -2.615, 32.207]], "species": ["O", "O", "O", "O", "O", "O", "Ru", "Ru", "Ru", "O", "O", "O", "O", "O", "O", "B", "B", "B", "B", "B", "B", "N", "N", "N", "N", "N", "N", "B", "B", "B", "B", "B", "B", "N", "N", "N", "N", "N", "N", "B", "B", "B", "B", "B", "B", "N", "N", "N", "N", "N", "N", "B", "B", "B", "B", "B", "B", "N", "N", "N", "N", "N", "N", "B", "B", "B", "B", "B", "B", "N", "N", "N", "N", "N", "N", "B", "B", "B", "B", "B", "B", "N", "N", "N", "N", "N", "N", "B", "B", "B", "B", "B", "B", "N", "N", "N", "N", "N", "N", "B", "B", "B", "B", "B", "B", "N", "N", "N", "N", "N", "N", "B", "B", "B", "B", "B", "B", "N", "N", "N", "N", "N", "N", "B", "B", "B", "B", "B", "B", "N", "N", "N", "N", "N", "N", "B", "B", "B", "B", "B", "B", "O", "O", "O", "O", "O", "O", "Ru", "Ru", "O", "O", "O", "O", "O", "O", "Ru", "Ru", "Ru", "Ru", "O", "O", "O", "O", "O", "O", "Ru", "Ru", "Ru", "O", "O", "O", "O", "O", "O", "Ru", "Ru", "Ru"], "cartesian_positions_angstrom": [[3.64, 4.638, -12.931], [1.833, 7.174, -12.856], [0.189, 2.11, -12.847], [2.704, 2.019, -12.411], [4.381, 7.19, -12.372], [1.081, 4.647, -12.292], [4.616, 5.492, -11.554], [1.266, 2.893, -11.47], [2.858, 0.299, -11.454], [1.408, 1.229, -10.266], [3.948, 1.311, -10.155], [5.079, 3.827, -9.887], [2.622, 6.459, -9.854], [2.495, 3.768, -9.837], [0.039, 6.454, -9.805], [3.797, 3.796, -9.085], [1.312, 6.408, -9.064], [1.265, 3.845, -9.03], [3.858, 6.409, -9.013], [1.301, 1.268, -8.945], [3.858, 1.272, -8.871], [3.83, 5.103, -8.145], [1.245, 2.541, -8.132], [1.291, 5.116, -8.138], [1.295, 0.016, -8.12], [3.826, 2.55, -8.091], [3.844, 7.667, -8.07], [0.002, 5.114, -7.235], [2.563, 5.112, -7.226], [2.549, 2.554, -7.188], [-0.006, 2.551, -7.177], [2.563, 0.004, -7.168], [0.014, 0.005, -7.172], [2.545, 3.835, -6.323], [0.006, 6.382, -6.318], [0.0, 3.839, -6.323], [2.554, 6.383, -6.313], [2.554, 1.284, -6.296], [0.008, 1.278, -6.292], [1.279, 6.383, -5.408], [3.829, 3.834, -5.412], [1.275, 3.837, -5.404], [3.836, 6.388, -5.406], [3.837, 1.281, -5.394], [1.281, 1.278, -5.387], [1.275, 5.114, -4.512], [3.834, 0.003, -4.511], [3.83, 5.107, -4.518], [1.282, 2.557, -4.506], [3.83, 2.56, -4.511], [1.278, 7.658, -4.508], [2.558, -0.002, -3.604], [2.558, 2.559, -3.601], [2.555, 5.11, -3.607], [5.111, -0.002, -3.604], [5.11, 2.557, -3.607], [5.107, 5.11, -3.607], [2.555, 1.278, -2.71], [2.555, 3.832, -2.71], [2.555, 6.387, -2.71], [5.11, 1.278, -2.71], [5.11, 3.832, -2.71], [5.11, 6.387, -2.71], [3.832, 6.387, -1.807], [3.832, 1.278, -1.807], [3.832, 3.832, -1.807], [1.278, 6.387, -1.807], [1.278, 1.278, -1.807], [1.278, 3.832, -1.807], [3.832, 7.665, -0.903], [3.832, 2.555, -0.903], [3.832, 5.11, -0.903], [1.278, 7.665, -0.903], [1.278, 2.555, -0.903], [1.278, 5.11, -0.903], [0.0, 5.11, 0.0], [0.0, 0.0, 0.0], [0.0, 2.555, 0.0], [2.555, 5.11, 0.0], [2.555, 0.0, 0.0], [2.555, 2.555, 0.0], [0.0, 6.387, 0.903], [0.0, 1.278, 0.903], [0.0, 3.832, 0.903], [2.555, 6.387, 0.903], [2.555, 1.278, 0.903], [2.555, 3.832, 0.903], [1.278, 3.832, 1.807], [1.278, 6.387, 1.807], [1.278, 1.278, 1.807], [3.832, 3.832, 1.807], [3.832, 6.387, 1.807], [3.832, 1.278, 1.807], [1.278, 5.11, 2.71], [1.278, 7.665, 2.71], [1.278, 2.555, 2.71], [3.832, 5.11, 2.71], [3.832, 7.665, 2.71], [3.832, 2.555, 2.71], [2.557, 2.557, 3.616], [2.556, 5.112, 3.614], [2.557, 0.001, 3.616], [-0.0, 2.559, 3.616], [0.002, 5.112, 3.613], [0.0, 0.001, 3.616], [5.107, 3.839, 4.509], [2.554, 1.278, 4.508], [2.552, 3.837, 4.507], [-0.004, 6.386, 4.507], [5.107, 1.279, 4.507], [2.555, 6.387, 4.508], [1.277, 3.836, 5.418], [1.276, 1.281, 5.413], [1.276, 6.386, 5.414], [3.83, 3.833, 5.422], [3.832, 6.387, 5.421], [3.832, 1.278, 5.419], [1.273, 2.559, 6.3], [1.274, 7.663, 6.3], [3.827, 7.659, 6.312], [3.828, 2.559, 6.31], [1.275, 5.112, 6.309], [3.825, 5.113, 6.318], [2.549, 7.664, 7.215], [2.549, 2.562, 7.211], [-0.0, 7.664, 7.216], [0.001, 2.559, 7.215], [0.002, 5.105, 7.228], [2.546, 5.104, 7.235], [2.544, 1.278, 8.081], [-0.0, 1.275, 8.079], [2.543, 3.827, 8.112], [0.006, 3.834, 8.108], [0.002, 6.387, 8.117], [2.54, 6.395, 8.122], [3.81, 1.331, 8.986], [1.286, 1.323, 9.007], [1.277, 3.758, 9.04], [1.27, 6.418, 9.044], [3.825, 6.328, 9.05], [3.838, 3.826, 9.085], [3.812, 0.027, 9.788], [3.849, 2.52, 9.79], [1.277, 2.532, 9.786], [3.821, 5.107, 9.794], [1.258, 0.035, 9.836], [1.284, 5.129, 9.853], [4.99, 0.562, 11.315], [1.307, 5.172, 11.85], [5.1, 6.504, 12.034], [3.616, 1.185, 12.488], [4.812, 3.872, 12.304], [2.222, 3.515, 12.322], [1.025, 1.108, 12.743], [2.633, 6.184, 12.674], [2.439, 0.179, 13.699], [4.286, 5.484, 13.561], [0.899, 2.859, 13.615], [3.583, 2.871, 13.476], [0.722, 4.653, 14.488], [2.3, 1.949, 14.703], [4.002, 7.1, 14.599], [1.438, 7.083, 15.139], [3.248, 4.539, 15.035], [4.828, 2.05, 15.026], [1.658, 5.365, 16.032], [3.375, 2.842, 16.182], [5.028, 0.244, 16.04], [0.13, 6.171, 16.942], [1.796, 3.626, 16.966], [3.528, 1.067, 16.982], [2.662, 6.167, 17.487], [4.374, 3.648, 17.56], [0.944, 1.056, 17.491], [2.509, 0.256, 18.405], [4.211, 5.409, 18.419], [0.803, 2.826, 18.43]]}, "structure_relaxed_in_r2scan": {"lattice_angstrom": [[5.11, 0.0, 0.0], [0.0, 7.665, 0.0], [-1.181, -2.647, 32.22]], "species": ["O", "O", "O", "O", "O", "O", "Ru", "Ru", "Ru", "O", "O", "O", "O", "O", "O", "B", "B", "B", "B", "B", "B", "N", "N", "N", "N", "N", "N", "B", "B", "B", "B", "B", "B", "N", "N", "N", "N", "N", "N", "B", "B", "B", "B", "B", "B", "N", "N", "N", "N", "N", "N", "B", "B", "B", "B", "B", "B", "N", "N", "N", "N", "N", "N", "B", "B", "B", "B", "B", "B", "N", "N", "N", "N", "N", "N", "B", "B", "B", "B", "B", "B", "N", "N", "N", "N", "N", "N", "B", "B", "B", "B", "B", "B", "N", "N", "N", "N", "N", "N", "B", "B", "B", "B", "B", "B", "N", "N", "N", "N", "N", "N", "B", "B", "B", "B", "B", "B", "N", "N", "N", "N", "N", "N", "B", "B", "B", "B", "B", "B", "N", "N", "N", "N", "N", "N", "B", "B", "B", "B", "B", "B", "O", "O", "O", "O", "O", "O", "Ru", "Ru", "O", "O", "O", "O", "O", "O", "Ru", "Ru", "Ru", "Ru", "O", "O", "O", "O", "O", "O", "Ru", "Ru", "Ru", "O", "O", "O", "O", "O", "O", "Ru", "Ru", "Ru"], "cartesian_positions_angstrom": [[3.646, 4.595, -12.958], [1.856, 7.139, -12.887], [0.202, 2.083, -12.894], [2.736, 2.009, -12.436], [4.398, 7.181, -12.396], [1.082, 4.628, -12.327], [4.599, 5.471, -11.594], [1.264, 2.874, -11.519], [2.859, 0.273, -11.483], [1.412, 1.221, -10.288], [3.937, 1.328, -10.185], [5.084, 3.818, -9.89], [2.616, 6.448, -9.864], [2.491, 3.773, -9.854], [0.029, 6.439, -9.811], [3.792, 3.795, -9.102], [1.304, 6.402, -9.074], [1.27, 3.848, -9.046], [3.855, 6.401, -9.031], [1.301, 1.267, -8.971], [3.858, 1.278, -8.905], [3.83, 5.099, -8.156], [1.25, 2.542, -8.14], [1.286, 5.117, -8.147], [1.294, 0.011, -8.132], [3.825, 2.554, -8.105], [3.841, 7.668, -8.092], [0.001, 5.109, -7.247], [2.559, 5.107, -7.245], [2.548, 2.554, -7.203], [-0.008, 2.556, -7.2], [2.563, 0.002, -7.193], [0.008, 0.002, -7.196], [2.551, 3.833, -6.327], [0.005, 6.385, -6.326], [0.002, 3.835, -6.327], [2.554, 6.384, -6.324], [2.553, 1.28, -6.308], [0.003, 1.278, -6.307], [1.279, 6.381, -5.413], [3.833, 3.836, -5.416], [1.276, 3.835, -5.415], [3.833, 6.385, -5.416], [3.834, 1.278, -5.4], [1.278, 1.279, -5.4], [1.278, 5.107, -4.516], [3.832, -0.003, -4.514], [3.832, 5.111, -4.519], [1.277, 2.557, -4.513], [3.833, 2.559, -4.515], [1.277, 7.662, -4.514], [2.555, -0.002, -3.605], [2.555, 2.557, -3.605], [2.556, 5.11, -3.606], [5.11, -0.002, -3.605], [5.11, 2.557, -3.605], [5.11, 5.11, -3.607], [2.555, 1.278, -2.71], [2.555, 3.832, -2.71], [2.555, 6.387, -2.71], [5.11, 1.278, -2.71], [5.11, 3.832, -2.71], [5.11, 6.387, -2.71], [3.832, 6.387, -1.807], [3.832, 1.278, -1.807], [3.832, 3.832, -1.807], [1.278, 6.387, -1.807], [1.278, 1.278, -1.807], [1.278, 3.832, -1.807], [3.832, 7.665, -0.903], [3.832, 2.555, -0.903], [3.832, 5.11, -0.903], [1.278, 7.665, -0.903], [1.278, 2.555, -0.903], [1.278, 5.11, -0.903], [0.0, 5.11, 0.0], [0.0, 0.0, 0.0], [0.0, 2.555, 0.0], [2.555, 5.11, 0.0], [2.555, 0.0, 0.0], [2.555, 2.555, 0.0], [0.0, 6.387, 0.903], [0.0, 1.278, 0.903], [0.0, 3.832, 0.903], [2.555, 6.387, 0.903], [2.555, 1.278, 0.903], [2.555, 3.832, 0.903], [1.278, 3.832, 1.807], [1.278, 6.387, 1.807], [1.278, 1.278, 1.807], [3.832, 3.832, 1.807], [3.832, 6.387, 1.807], [3.832, 1.278, 1.807], [1.278, 5.11, 2.71], [1.278, 7.665, 2.71], [1.278, 2.555, 2.71], [3.832, 5.11, 2.71], [3.832, 7.665, 2.71], [3.832, 2.555, 2.71], [2.555, 2.555, 3.618], [2.555, 5.11, 3.619], [2.555, -0.001, 3.618], [-0.001, 2.555, 3.619], [-0.0, 5.113, 3.618], [-0.0, -0.002, 3.618], [5.108, 3.836, 4.511], [2.557, 1.276, 4.512], [2.556, 3.834, 4.512], [-0.001, 6.386, 4.517], [5.109, 1.275, 4.512], [2.557, 6.387, 4.514], [1.276, 3.835, 5.419], [1.278, 1.278, 5.419], [1.279, 6.384, 5.424], [3.832, 3.836, 5.425], [3.831, 6.382, 5.429], [3.832, 1.278, 5.423], [1.278, 2.559, 6.307], [1.278, 7.662, 6.311], [3.83, 7.659, 6.316], [3.833, 2.561, 6.313], [1.276, 5.109, 6.322], [3.834, 5.109, 6.334], [2.553, 7.667, 7.223], [2.555, 2.559, 7.216], [-0.001, 7.667, 7.223], [0.001, 2.557, 7.221], [0.006, 5.103, 7.245], [2.548, 5.104, 7.242], [2.55, 1.278, 8.097], [-0.003, 1.275, 8.096], [2.553, 3.826, 8.128], [0.008, 3.83, 8.129], [-0.0, 6.391, 8.137], [2.544, 6.396, 8.142], [3.81, 1.332, 9.006], [1.288, 1.324, 9.006], [1.282, 3.734, 9.023], [1.268, 6.432, 9.032], [3.827, 6.327, 9.066], [3.842, 3.83, 9.094], [3.818, 0.03, 9.829], [3.84, 2.525, 9.816], [1.279, 2.532, 9.799], [3.832, 5.104, 9.824], [1.262, 0.035, 9.843], [1.287, 5.125, 9.87], [5.028, 0.562, 11.325], [1.332, 5.14, 11.787], [5.123, 6.494, 12.01], [3.614, 1.181, 12.454], [4.894, 3.83, 12.278], [2.224, 3.502, 12.312], [1.048, 1.054, 12.746], [2.648, 6.147, 12.648], [2.479, 0.13, 13.685], [4.358, 5.443, 13.533], [0.937, 2.801, 13.62], [3.592, 2.886, 13.482], [0.788, 4.606, 14.485], [2.356, 1.902, 14.704], [4.077, 7.068, 14.562], [1.525, 7.046, 15.143], [3.344, 4.486, 15.005], [4.921, 1.993, 15.085], [1.725, 5.305, 16.016], [3.45, 2.782, 16.157], [5.098, 0.187, 16.03], [0.182, 6.09, 16.922], [1.847, 3.544, 16.941], [3.56, 0.98, 16.955], [2.729, 6.087, 17.485], [4.425, 3.56, 17.555], [0.993, 0.976, 17.503], [2.574, 0.188, 18.39], [4.297, 5.336, 18.4], [0.87, 2.752, 18.416]]}}], "notes_on_the_results": {"notes": ["a negative interface energy may mean that the two crystals gain by reacting, or may come from where a free chemical potential was put in its range. The barrier is that of the arrangements found, and another search could give a different one", "the search could add or remove atoms at the chemical potentials given, as if from a reservoir, and the interface energy includes what that gained; had the two crystals been their only source, with pure elements left over, the same cells would give 1.35 J/m², or less if those elements reacted in turn"]}, "run_times": ["structure search with the learned potential PET-MAD (177 atoms): 975 s on 16 vCPUs (AMD EPYC).", "r²SCAN relaxation in our DFT code (177 atoms): 485 s on 16 vCPUs (Intel Xeon).", "r²SCAN single point in our DFT code (177 atoms): 527 s on 16 vCPUs (Intel Xeon)."]}